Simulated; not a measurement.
{"formula": "Cu2BeSnSe4", "space_group": "I-4", "property": "point defect", "of": {"defect": "Mg on Cu's site", "site": ["Cu", "2a", 0, 0, 0]}, "method": {"name": "HSE06 supercell at one k-point, with the atoms held where r²SCAN left them after a search in PBEsol, and corrected for its size", "program": "VASP 6.6.1, with our DFT code for the band gap and the permittivities, and pydefect 0.10.1 for the correction"}, "notes": ["Only the nearest neighbours are listed, so longer bonds may be left out.", "A shallow level's depth isn't the hybrid's own, since the model takes its mass and permittivity from the study in r²SCAN.", "The remaining notes are on the crystal's structure and ground state.", "r²SCAN puts Cu's and Ag's filled d levels too high, so such a compound's gap is typically 0.6 to 1.1 eV too narrow, and can close."], "caution": "Some of these results are doubtful; see the notes after them.", "values": {"host_band_gap_eV": 1.2, "stable_charges": [1, 0], "transition_levels": [{"charges": "+1/0", "above_valence_band_eV": 1.19, "below_conduction_band_eV": 0.01, "kind": "shallow donor"}]}, "structure": {"cell": {"a": 5.593, "c": 11.016}, "sites": [["Cu", "2a", 0, 0, 0], ["Cu", "2c", 0, 0.5, 0.25], ["Be", "2b", 0, 0, 0.5], ["Sn", "2d", 0, 0.5, 0.75], ["Se", "8g", 0.224, 0.2507, 0.3871]], "relaxed_in": "r²SCAN", "starting_structure": "a calculated one, made by putting other elements into a structure from the Materials Project or the Crystallography Open Database and relaxing it with the learned potential PET-OMat"}, "ground_state": {"method": "r²SCAN", "program": "our DFT code", "energy_above_hull_meV_per_atom": 18, "magnetic_order": "none"}, "notes_on_the_results": {"notes": ["Charges from +1 to −1 were calculated, in a supercell of 48 atoms whose images lie 10.4 Å apart. There, at one mean-value k-point, away from Γ, VASP relaxed eleven defect structures with PBEsol, and then, with r²SCAN, the best at each charge that the defect held. A relaxation stops, often at its first step in the second functional, once it is predicted to gain under 4 meV more in the first or 8 meV in the second, and that gain is counted. One that runs out of steps may have up to 50 meV left. The size correction (after Kumagai and Oba) uses a static permittivity of 11.9 to 12.5 by axis, from our DFT code's perturbation theory with r²SCAN. That functional gives this crystal a direct gap of only 0.48 eV, so the permittivity is a rough one, from a coarse k-mesh that avoids the points of high symmetry. Of two sites it is on the one that is lowest at a charge of +1, by 0.04 eV in PBEsol. Its other charges were started only there, and on another site its levels may differ.", "VASP then ran HSE06 on two of the defect's structures and on the perfect cell, with the atoms held. Those are the states that were stable in r²SCAN or might become so, and the hybrid hasn't tested any other charge. The valence-band top is the perfect cell's highest level, moved by r²SCAN's step from its k-point to the true top, and the gap of 1.2 eV is HSE06's by our DFT code. These values leave out spin–orbit coupling, which narrows the ground state's gap by 0.03 eV.", "As the Fermi level rises through the gap, the defect's charge goes from +1 to 0. (+1/0) is shallow: no deeper state of its electron was found, and a hydrogen-like model with a calculated band mass of 0.14 free-electron masses binds it by roughly 0.013 eV. No negative state was found to be stable in the gap.", "Counting from the valence-band top, the study from r²SCAN's energies, in the same gap, has (+1/0) shallow, about 0.013 eV from the conduction-band bottom by a hydrogen-like model.", "At a charge of +1, it has 4 Se at 2.53 Å, where Cu had 4 Se at 2.42 Å.", "At a charge of −1 the extra electrons spread widely from each of the search's usual starting structures that settled in PBEsol, whose conduction band lies too low. So three distorted starting structures were relaxed again at a k-point where that band lies 0.24 eV higher. The lowest structure that kept those electrons localised was relaxed in r²SCAN at the usual k-point, but gave no such state there. A DX centre isn't ruled out."], "on_the_method": {"known_error": "Twenty donors' levels were 0.13 eV from measured ones on average, but the eight deeper than 0.1 eV were 0.3 off and the worst 1.2."}}, "run_times": {"this_property": ["Our DFT code, r²SCAN single point (8 atoms, 4×4×4 k-mesh): 7 s on 4 vCPUs (AMD EPYC).", "Our DFT code, HSE06 single point with band energies (8 atoms, 5×5×5 k-mesh, bands at 1 k-point): 70 s on 16 vCPUs (AMD EPYC).", "Our DFT code, r²SCAN single point with band energies (8 atoms, 128 k-points, bands at 4 k-points): 10 s on 4 vCPUs (AMD EPYC).", "Our DFT code, r²SCAN DFPT permittivity and Born charges with their ground state (8 atoms, 4×4×4 k-mesh): 12 min on 4 vCPUs (AMD EPYC).", "Our DFT code, r²SCAN DFPT Γ-point phonons with their ground state (8 atoms, 4×4×4 k-mesh): 11 min on 16 vCPUs (AMD EPYC).", "pydefect, finite-size charge corrections, 12 runs: 2 to 3 s each on 4 vCPUs (AMD EPYC), summing to 32 s.", "Its runs, timed or not, include those on the perfect crystal, and the semilocal search for the defect's structures."]}}